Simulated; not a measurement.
{"formula": "TiWO4", "space_group": "P2/m", "property": "magnetic ground state among collinear orders", "method": {"name": "r²SCAN+U (U = 1.4 eV on Ti and 3 eV on W)", "program": "dft", "known_error": "On oxides and halides with a U in our tests, it told rightly whether a magnet has a net moment or is an antiferromagnet in 158 of 184, missed measured ordered moments by 0.3 μB on average, and gave an order to 10 of 11 that really have none. Its competing phases and elements may have used one too. Put on one zero, their energies agreed within 0.13 meV per atom in nine of ten, but about one magnetic run in fifty ended in another state."}, "notes": ["The moments are spins alone, and a site's is that within a sphere whose radius is about 0.4 of its atom's shortest bond. That holds only a third to three quarters of a 4d or 5d ion's spin.", "A label such as W1 counts that element's sites, in the structure's order.", "The values with spin–orbit coupling rest on a further run, with no atom moved and the spins started along c. All the others leave it out.", "The gap in r²SCAN+U may be too narrow, but a U on Mo or W can also open a gap in a crystal that is really a metal.", "The magnetic orders were compared without spin–orbit coupling, which is strong on W, and can change which is lowest."], "caution": "Some of these results are doubtful; see the notes after them.", "values": {"magnetic_order": "antiferromagnetic", "kind_of_order_is_decided_in_this_method": true, "net_moment_μB_per_formula_unit": 0.0, "site_moments_μB": {"W1": [0.86, -0.86], "W2": [0.85, -0.85]}, "with_spin_orbit": {"sizes_of_spin_moments_μB": {"W": 0.84}}, "without_it_on_the_same_k_points": {"sizes_of_spin_moments_μB": {"W": 0.85}}, "list_of_orders": [{"order": "the ground state's order (spins opposed in all of the W1–W1 pairs at 3.11 Å, half of the W1–W2 pairs at 3.68 Å, all of the W1–W1 pairs at 4.62 Å, none of the W2–W2 pairs at 4.81 Å and all at 9.09 Å)", "energy_meV_per_magnetic_atom": -16.8}, {"order": "spins opposed in all of the W1–W1 pairs at 3.11 Å, half of the W1–W2 pairs at 3.68 Å, all of the W1–W1 pairs at 4.62 Å, none of the W2–W2 pairs at 4.81 Å and none at 9.09 Å", "energy_meV_per_magnetic_atom": -16.8}, {"order": "spins opposed in all of the W1–W1 pairs at 3.11 Å, half of the W1–W2 pairs at 3.68 Å, none of the W1–W1 pairs at 4.62 Å, all of the W2–W2 pairs at 4.81 Å and all at 9.09 Å", "energy_meV_per_magnetic_atom": -16.3}, {"order": "parallel spins", "energy_meV_per_magnetic_atom": 0}]}, "structure": {"cell": {"a": 4.703, "b": 2.992, "c": 14.124, "beta": 90.36}, "sites": [["Ti", "1a", 0, 0, 0], ["Ti", "2n", 0.4983, 0.5, 0.1593], ["W", "1h", 0.5, 0.5, 0.5], ["W", "2m", -0.0026, 0, 0.3257], ["O", "2m", 0.2824, 0, 0.4298], ["O", "2m", 0.304, 0, 0.7746], ["O", "2m", 0.315, 0, 0.0956], ["O", "2n", 0.1849, 0.5, 0.9354], ["O", "2n", 0.2157, 0.5, 0.6033], ["O", "2n", 0.212, 0.5, 0.2569]], "relaxed_in": "r²SCAN+U (U = 1.4 eV on Ti and 3 eV on W)", "starting_structure": "a calculated one from the Materials Project"}, "ground_state": {"method": "r²SCAN+U", "program": "dft", "energy_above_hull_meV_per_atom": 13}, "notes_on_the_results": {"notes": ["By their coarse meshes of k-points, the list's energies can be several meV off.", "One compound that might be among its lowest competing phases, W₈O₂₁ (from the Materials Project, space group Pbam, with 116 atoms in its primitive cell), went uncalculated, so the energy above the hull may be too low.", "Spins are opposed in all of the W1–W1 pairs at 2.99 Å and in all of the W2–W2 pairs at 2.99 Å.", "This is the lowest state found from 18 collinear starts. The list's distances and energies, per W, are from rougher runs with fewer k-points, on the structure relaxed from parallel spins. With the two compared states relaxed and with the full k-points, this state lies 90 meV per W below parallel spins. The list leaves out further states, from −16.2 up.", "In its magnetic order, a distortion shifts atoms by up to 0.01 Å, which is averaged out in the structure that is given.", "The electrons with a U may settle in several states, and this is the lowest that a search found in this cell.", "A U works against bonds between atoms of Mo or W, and favours moments in their place: in our tests with r²SCAN, it removed the pairs of MoO₂'s measured structure, and took the real La₂Mo₂O₇ from 9 to 67 meV per atom above the hull. Here such atoms have moments and lie near enough to bond, so those moments, the structure and any gap may be false, and the crystal may seem more stable than it is."]}}